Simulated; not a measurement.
{"series": "on α-cristobalite SiO₂(101) with 4.9 single silanols per nm²: first Si₂Cl₆ binds at O–H and loses Cl as HCl; and in this step HY replaces the grafted group's Cl with Y, releasing HCl", "what_changes": "the molecule HY", "about": "These values are gathered from the members' own records, and the series may have further members that aren't given here. A pair of members is compared in the methods that have both. The methods disagree on it if two put it in opposite orders, each by more than any stated margin, and it's otherwise too close to tell if one is within that margin. Signs are counted likewise. A percentage is null where the mean size is within the margin. Agreement between methods doesn't show that they're right.", "quantities": [{"quantity": "the largest rise on the whole way from the reactants to the products, any desorption included, in eV", "methods_and_checks": ["Plane-wave PAW DFT on slabs in the DFT code, with no zero-point terms. A learned potential proposed the structures, r²SCAN+rVV10 converged them, and any other method is a single point on those. This sort of step missed our check against measurements. Against 4 measured apparent activation energies, of silanes with silica's OH and of water with Al–CH₃, with zero-point terms added, r²SCAN+rVV10 was off by 0.27 eV on average (31% of their mean size), and too low in 2. On the same structures the error was 0.26 eV (30%) in HSE06-D3(BJ), 0.28 eV (33%) in rev-vdW-DF2, 0.48 eV (56%) in RPBE. Of 5 differences over 0.3 eV between those cases, r²SCAN+rVV10 had the right sign in 3, and was off by 0.45 eV (55%) on average. One reference was measured in supercritical CO₂, and one is our slope through two measured rates. No barrier of a metal precursor, or on a nitride, was checked. As a rough test of energies, one molecule's ligand exchanges in r²SCAN+rVV10 released this share of a whole cycle's measured heat, which includes the film's condensation: 72% for Al₂O₃. RPBE has no dispersion term, so can put a state that dispersion binds, as it does a large adsorbed molecule, far too high. The methods' agreement is therefore also counted without it. A value “on a cluster” is a hybrid's on the slab, corrected to the named method on a cluster that is cut from it, and so isn't independent of that hybrid's."], "members": [{"member": "H₂O", "r²SCAN+rVV10": 0.54, "CCSD(T) on a cluster": 0.56, "HSE06-D3(BJ)": 0.54, "rev-vdW-DF2": 0.54, "RPBE": 0.47, "ωB97M-V": 0.53}, {"member": "NH₃", "note": "Its own record lists a doubt.", "r²SCAN+rVV10": 1.07, "CCSD(T) on a cluster": 0.96, "HSE06-D3(BJ)": 1.08, "rev-vdW-DF2": 0.98, "RPBE": 0.6, "ωB97M-V": 1.03}], "agreement": {"margin": 0.03, "all methods but CCSD(T) on a cluster and RPBE": {"on_each_member's_sign": {"agree": 2, "disagree": 0}, "on_each_pair's_order": {"agree": 1, "disagree": 0}}, "all methods": {"on_each_member's_sign": {"agree": 2, "disagree": 0}, "on_each_pair's_order": {"agree": 1, "disagree": 0}}, "HSE06-D3(BJ) against r²SCAN+rVV10": {"on_each_member's_sign": {"agree": 2, "disagree": 0}, "on_each_pair's_order": {"agree": 1, "disagree": 0}, "mean_difference": 0.005, "mean_absolute_difference_as_percent_of_the_mean_size": 0.6, "mean_absolute_difference_in_changes_between_members_as_percent_of_their_mean_size": 1.9}, "rev-vdW-DF2 against r²SCAN+rVV10": {"on_each_member's_sign": {"agree": 2, "disagree": 0}, "on_each_pair's_order": {"agree": 1, "disagree": 0}, "mean_difference": -0.045, "mean_absolute_difference_as_percent_of_the_mean_size": 5.6, "mean_absolute_difference_in_changes_between_members_as_percent_of_their_mean_size": 17.0}, "ωB97M-V against r²SCAN+rVV10": {"on_each_member's_sign": {"agree": 2, "disagree": 0}, "on_each_pair's_order": {"agree": 1, "disagree": 0}, "mean_difference": -0.025, "mean_absolute_difference_as_percent_of_the_mean_size": 3.1, "mean_absolute_difference_in_changes_between_members_as_percent_of_their_mean_size": 5.7}, "CCSD(T) on a cluster against r²SCAN+rVV10": {"on_each_member's_sign": {"agree": 2, "disagree": 0}, "on_each_pair's_order": {"agree": 1, "disagree": 0}, "mean_difference": -0.045, "mean_absolute_difference_as_percent_of_the_mean_size": 8.1, "mean_absolute_difference_in_changes_between_members_as_percent_of_their_mean_size": 24.5}, "RPBE against r²SCAN+rVV10": {"on_each_member's_sign": {"agree": 2, "disagree": 0}, "on_each_pair's_order": {"agree": 1, "disagree": 0}, "mean_difference": -0.27, "mean_absolute_difference_as_percent_of_the_mean_size": 33.5, "mean_absolute_difference_in_changes_between_members_as_percent_of_their_mean_size": 75.5}}}, {"quantity": "the adsorption energy, in eV", "methods_and_checks": ["Plane-wave PAW DFT on slabs in the DFT code, with no zero-point terms. A learned potential proposed the structures, r²SCAN+rVV10 converged them, and any other method is a single point on those. This sort of step missed our check against measurements. Against 4 measured apparent activation energies, of silanes with silica's OH and of water with Al–CH₃, with zero-point terms added, r²SCAN+rVV10 was off by 0.27 eV on average (31% of their mean size), and too low in 2. On the same structures the error was 0.26 eV (30%) in HSE06-D3(BJ), 0.28 eV (33%) in rev-vdW-DF2, 0.48 eV (56%) in RPBE. Of 5 differences over 0.3 eV between those cases, r²SCAN+rVV10 had the right sign in 3, and was off by 0.45 eV (55%) on average. One reference was measured in supercritical CO₂, and one is our slope through two measured rates. No barrier of a metal precursor, or on a nitride, was checked. As a rough test of energies, one molecule's ligand exchanges in r²SCAN+rVV10 released this share of a whole cycle's measured heat, which includes the film's condensation: 72% for Al₂O₃. RPBE has no dispersion term, so can put a state that dispersion binds, as it does a large adsorbed molecule, far too high. The methods' agreement is therefore also counted without it. A value “on a cluster” is a hybrid's on the slab, corrected to the named method on a cluster that is cut from it, and so isn't independent of that hybrid's."], "members": [{"member": "H₂O", "r²SCAN+rVV10": -0.66, "CCSD(T) on a cluster": -0.59, "HSE06-D3(BJ)": -0.59, "rev-vdW-DF2": -0.58, "RPBE": -0.19, "ωB97M-V": -0.61}, {"member": "NH₃", "note": "Its own record lists a doubt.", "r²SCAN+rVV10": -0.91, "CCSD(T) on a cluster": -0.81, "HSE06-D3(BJ)": -0.91, "rev-vdW-DF2": -0.84, "RPBE": -0.31, "ωB97M-V": -0.87}], "agreement": {"margin": 0.03, "all methods but CCSD(T) on a cluster and RPBE": {"on_each_member's_sign": {"agree": 2, "disagree": 0}, "on_each_pair's_order": {"agree": 1, "disagree": 0}}, "all methods": {"on_each_member's_sign": {"agree": 2, "disagree": 0}, "on_each_pair's_order": {"agree": 1, "disagree": 0}}, "HSE06-D3(BJ) against r²SCAN+rVV10": {"on_each_member's_sign": {"agree": 2, "disagree": 0}, "on_each_pair's_order": {"agree": 1, "disagree": 0}, "mean_difference": 0.035, "mean_absolute_difference_as_percent_of_the_mean_size": 4.5, "mean_absolute_difference_in_changes_between_members_as_percent_of_their_mean_size": 28.0}, "rev-vdW-DF2 against r²SCAN+rVV10": {"on_each_member's_sign": {"agree": 2, "disagree": 0}, "on_each_pair's_order": {"agree": 1, "disagree": 0}, "mean_difference": 0.075, "mean_absolute_difference_as_percent_of_the_mean_size": 9.6, "mean_absolute_difference_in_changes_between_members_as_percent_of_their_mean_size": 4.0}, "ωB97M-V against r²SCAN+rVV10": {"on_each_member's_sign": {"agree": 2, "disagree": 0}, "on_each_pair's_order": {"agree": 1, "disagree": 0}, "mean_difference": 0.045, "mean_absolute_difference_as_percent_of_the_mean_size": 5.7, "mean_absolute_difference_in_changes_between_members_as_percent_of_their_mean_size": 4.0}, "CCSD(T) on a cluster against r²SCAN+rVV10": {"on_each_member's_sign": {"agree": 2, "disagree": 0}, "on_each_pair's_order": {"agree": 1, "disagree": 0}, "mean_difference": 0.085, "mean_absolute_difference_as_percent_of_the_mean_size": 10.8, "mean_absolute_difference_in_changes_between_members_as_percent_of_their_mean_size": 12.0}, "RPBE against r²SCAN+rVV10": {"on_each_member's_sign": {"agree": 2, "disagree": 0}, "on_each_pair's_order": {"agree": 1, "disagree": 0}, "mean_difference": 0.535, "mean_absolute_difference_as_percent_of_the_mean_size": 68.2, "mean_absolute_difference_in_changes_between_members_as_percent_of_their_mean_size": 52.0}}}, {"quantity": "the reaction energy, in eV", "methods_and_checks": ["Plane-wave PAW DFT on slabs in the DFT code, with no zero-point terms. A learned potential proposed the structures, r²SCAN+rVV10 converged them, and any other method is a single point on those. This sort of step missed our check against measurements. Against 4 measured apparent activation energies, of silanes with silica's OH and of water with Al–CH₃, with zero-point terms added, r²SCAN+rVV10 was off by 0.27 eV on average (31% of their mean size), and too low in 2. On the same structures the error was 0.26 eV (30%) in HSE06-D3(BJ), 0.28 eV (33%) in rev-vdW-DF2, 0.48 eV (56%) in RPBE. Of 5 differences over 0.3 eV between those cases, r²SCAN+rVV10 had the right sign in 3, and was off by 0.45 eV (55%) on average. One reference was measured in supercritical CO₂, and one is our slope through two measured rates. No barrier of a metal precursor, or on a nitride, was checked. As a rough test of energies, one molecule's ligand exchanges in r²SCAN+rVV10 released this share of a whole cycle's measured heat, which includes the film's condensation: 72% for Al₂O₃. RPBE has no dispersion term, so can put a state that dispersion binds, as it does a large adsorbed molecule, far too high. The methods' agreement is therefore also counted without it. A value “on a cluster” is a hybrid's on the slab, corrected to the named method on a cluster that is cut from it, and so isn't independent of that hybrid's."], "members": [{"member": "H₂O", "r²SCAN+rVV10": -0.29, "CCSD(T) on a cluster": -0.27, "HSE06-D3(BJ)": -0.22, "rev-vdW-DF2": -0.28, "RPBE": -0.34, "ωB97M-V": -0.25}, {"member": "NH₃", "note": "Its own record lists a doubt.", "r²SCAN+rVV10": 0.15, "CCSD(T) on a cluster": 0.15, "HSE06-D3(BJ)": 0.18, "rev-vdW-DF2": 0.14, "RPBE": 0.19, "ωB97M-V": 0.16}], "agreement": {"margin": 0.03, "all methods but CCSD(T) on a cluster and RPBE": {"on_each_member's_sign": {"agree": 2, "disagree": 0}, "on_each_pair's_order": {"agree": 1, "disagree": 0}}, "all methods": {"on_each_member's_sign": {"agree": 2, "disagree": 0}, "on_each_pair's_order": {"agree": 1, "disagree": 0}}, "HSE06-D3(BJ) against r²SCAN+rVV10": {"on_each_member's_sign": {"agree": 2, "disagree": 0}, "on_each_pair's_order": {"agree": 1, "disagree": 0}, "mean_difference": 0.05, "mean_absolute_difference_as_percent_of_the_mean_size": 22.7, "mean_absolute_difference_in_changes_between_members_as_percent_of_their_mean_size": 9.1}, "rev-vdW-DF2 against r²SCAN+rVV10": {"on_each_member's_sign": {"agree": 2, "disagree": 0}, "on_each_pair's_order": {"agree": 1, "disagree": 0}, "mean_difference": 0.0, "mean_absolute_difference_as_percent_of_the_mean_size": 4.5, "mean_absolute_difference_in_changes_between_members_as_percent_of_their_mean_size": 4.5}, "ωB97M-V against r²SCAN+rVV10": {"on_each_member's_sign": {"agree": 2, "disagree": 0}, "on_each_pair's_order": {"agree": 1, "disagree": 0}, "mean_difference": 0.025, "mean_absolute_difference_as_percent_of_the_mean_size": 11.4, "mean_absolute_difference_in_changes_between_members_as_percent_of_their_mean_size": 6.8}, "CCSD(T) on a cluster against r²SCAN+rVV10": {"on_each_member's_sign": {"agree": 2, "disagree": 0}, "on_each_pair's_order": {"agree": 1, "disagree": 0}, "mean_difference": 0.01, "mean_absolute_difference_as_percent_of_the_mean_size": 4.5, "mean_absolute_difference_in_changes_between_members_as_percent_of_their_mean_size": 4.5}, "RPBE against r²SCAN+rVV10": {"on_each_member's_sign": {"agree": 2, "disagree": 0}, "on_each_pair's_order": {"agree": 1, "disagree": 0}, "mean_difference": -0.005, "mean_absolute_difference_as_percent_of_the_mean_size": 20.5, "mean_absolute_difference_in_changes_between_members_as_percent_of_their_mean_size": 20.5}}}]}